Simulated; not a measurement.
{"formula": "Ra3NpO6", "space_group": "C2/m", "property": "magnetic ground state among collinear orders", "method": {"name": "r²SCAN+U (U = 1 eV on Np)", "program": "dft", "known_error": "Our tests don't give its error for the magnetic order of a compound of Np or Pu, and it can choose the wrong order, or give one to a crystal that really has none."}, "notes": ["The moments are spins alone, and a site's is that within a sphere whose radius is about 0.4 of its atom's shortest bond.", "A label such as O1 counts that element's sites, in the structure's order.", "The values with spin–orbit coupling rest on a further run, with no atom moved and the spins started along c. All the others leave it out. A small change in an actinide's spin doesn't show that the coupling matters little.", "Nearly all the compounds of Ra from which the hull is built are copies of like elements' compounds, so a missing competing phase is likelier than usual.", "The moments on neptunium are the spins alone, without the orbital moment, which opposes the spin and is usually as large or larger. The real moments on neptunium, and their order, may be quite different, or they may vanish.", "With spin–orbit coupling a gap in r²SCAN+U is usually too narrow, so it needn't be nearer the real one than the gap without."], "caution": "Some of these results are doubtful; see the notes after them.", "values": {"magnetic_order": "antiferromagnetic", "kind_of_order_is_decided_in_this_method": true, "net_moment_μB_per_formula_unit": 0.0, "site_moments_μB": {"Np": [1.07, -1.07], "O1": [0.05, -0.05], "O2": [0.05, -0.05]}, "with_spin_orbit": {"sizes_of_spin_moments_μB": {"Np": 0.99}}, "without_it_on_the_same_k_points": {"sizes_of_spin_moments_μB": {"Np": 1.07}}, "list_of_orders": [{"order": "the ground state's order (spins opposed in none of the Np–Np pairs at 6.42 Å and all at 6.62 Å)", "energy_meV_per_magnetic_atom": -0.7}, {"order": "spins opposed in 2/3 of the Np–Np pairs at 6.42 Å and 1/3 at 6.62 Å", "energy_meV_per_magnetic_atom": -0.7}, {"order": "parallel spins", "energy_meV_per_magnetic_atom": 0}, {"order": "spins opposed in 2/3 of the Np–Np pairs at 6.42 Å and 2/3 at 6.62 Å", "energy_meV_per_magnetic_atom": 0.0}]}, "structure": {"cell": {"a": 11.099, "b": 6.422, "c": 6.614, "beta": 123.91}, "sites": [["Ra", "2a", 0, 0, 0], ["Ra", "4i", 0.245, 0, 0.7282], ["Np", "2d", 0, 0.5, 0.5], ["O", "4i", 0.2913, 0, 0.1875], ["O", "8j", 0.0634, 0.2735, 0.3517]], "relaxed_in": "r²SCAN+U (U = 1 eV on Np)", "starting_structure": "a guess, made by putting other elements into another crystal's structure, with its cell estimated from like compounds, by learned potentials and a fit to DFT's volumes"}, "ground_state": {"method": "r²SCAN+U", "program": "dft", "energy_above_hull_meV_per_atom": 0}, "notes_on_the_results": {"notes": ["By their coarse meshes of k-points, the list's energies can be several meV off.", "The lowest orders that were compared lie within 1 meV per magnetic atom of each other, so in this method the crystal would order only below about 10 K, if at all, unless other pairs of spins couple more strongly.", "Spins are parallel out to 6.42 Å, and opposed in all of the Np–Np pairs at 6.62 Å and in all at 9.22 Å. The spins form alternating (001) layers, 5.5 Å apart. With its spins parallel, the net moment is 1.00 μB per formula unit, which counts the spin outside the spheres too.", "This is the lowest state found from seven collinear starts. The list's distances and energies, per Np, are from rougher runs with fewer k-points, on the structure relaxed from parallel spins. With the full k-points, and relaxed only where that promised a gain, this state lies 0.7 meV per Np below parallel spins. Relaxing this order promised next to no gain, so its structure is the one to which the parallel start relaxed. The list leaves out the state without moments, which lies at +914.", "The electrons with a U may settle in several states, and this is the lowest that a search found in this cell."]}}